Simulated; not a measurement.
{"fragment": "CO2", "formula": "CO2", "covered_by": "O*, 6 in the cell, or 6.0 a nm²", "face": "Rh(111)", "about": "Part of a network of reactions for the thermal atomic layer deposition of Rh on itself. The slab was cut from the crystal at rev-vdW-DF2's lattice (a = 3.811 Å), and is 6.6 Å thick, with its lowest 50% of atoms held. In rev-vdW-DF2's tests of this slab with Cl, CO and an adatom, a finer k-mesh than the energies' moved an energy of adsorption by up to 0.01 eV (0.6%), a wider cell (where the site was the same) by 0.04 eV (2.1%), and more held layers by 0.06 eV (3.0%), where the percentages are of those energies' mean size. The clean slab has no moment in rev-vdW-DF2, but r²SCAN+rVV10 has a magnetic state that is 3 meV an atom lower, which isn't used.", "method": "Plane-wave PAW DFT in our DFT code. rev-vdW-DF2 made the structures and vibrations, from starts that learned potentials proposed, and r²SCAN+rVV10, optB88-vdW and RPBE are single points on those structures. optB88-vdW is close kin to rev-vdW-DF2, so their agreement shows little. RPBE has no dispersion, so it binds large fragments too weakly, to the slab and to each other. A star marks what is adsorbed. Energies are electronic, with no zero-point energy unless they say so. PET-MAD ran with D3 dispersion. The slab is Rh64, with its lowest 32 atoms held, in a cell of 1.01 nm² by 25 Å, with a dipole correction. Its k-mesh is 2×2 shifted for structures and 3×3 shifted for energies, which are extrapolated from a Gaussian smearing of 0.2 eV. Each energy had a search for lower electronic states. rev-vdW-DF2's also tested for a magnet, and the other methods have spin only where it found one. In a bond or a structure the slab's atoms are marked (s) and the layer's (l), and z is from the slab's highest atom under the layer alone. Atoms count as bonded within 1.22 times the sum of their covalent radii plus 0.1 Å, and hollows of different stacking aren't told apart. Wavenumbers are with the slab held still, so by the reduced mass the stretch of a bond to one of its atoms is too low, by up to about half where that atom is much the lighter. The layer is held still too, so the stretch of a heavy atom's bond to one of its light atoms can be several times too low. The layer's copies are spectators, and whatever the equation names is added to them. Every structure has that same count, which stay whole on the slab but are arranged anew, and its energy is taken against the layer alone, as its own search arranged it, which needn't be the lowest way. What is added can squeeze the spectators into the rest of a small cell, which can cost more than on a wide face at this coverage. Only a metal atom that is added, bare or in a complex, may bond to spectators, and not if one of its ligands is their like. Any other bond to one counts as another species, and so as another step. Whether such a layer would form, or last at a process's temperature, isn't tested here.", "the_layer_alone_in_rev-vdW-DF2": {"copies_by_their_bonds": {"O to 3 Rh": 6}}, "known_errors": ["Against 9 binding energies of H, O and small molecules on Ru, Rh and Ir, derived from measurements, the mean absolute error was 0.33 eV (29% of the mean size) in rev-vdW-DF2, 0.49 (43%) in r²SCAN+rVV10, 0.33 (29%) in optB88-vdW and 0.29 (25%) in RPBE. In rev-vdW-DF2, all of them were too strong. RPBE's error is mostly that of NH₃ and two alkanes, which it binds too weakly or not at all. In rev-vdW-DF2, 7 differences between them of over 0.2 eV (0.61 on average) were 25% off, and 100% had the right sign. So rev-vdW-DF2 missed our pass mark (0.2 eV and 25%, with differences under 50% off and 85% right in sign). Trends between faces are barely tested. No measured case had a halogen, a precursor or a large ligand, or was on Mo or a compound.", "That check is of clean faces. Among spectators only two values were checked, water's binding among O on Ru and CO's barrier to burning among O on Rh (with 0.44 of a layer, against the measured 0.5), and the mean absolute error was 0.18 eV (20% of the mean size) in rev-vdW-DF2, 0.33 (37%) in r²SCAN+rVV10, 0.18 (21%) in optB88-vdW and 0.27 (30%) in RPBE. These are too few for a pass.", "A lower arrangement may exist. A fragment that is no step's reactant has seldom had such a start.", "Of 161 random states and tops on covered faces, a search twice as long from another seed found one lower by over 0.1 eV for 29 (18%), by 1.12 eV at most, and only a higher one for 25. It found one for 1 of the 2 that had none.", "In 14 random cases with no spin in the narrower cells, VASP's r²SCAN+rVV10 gave the saddles' heights over their two ends within 0.008 eV of this program's on average (1.0% of their mean size), and 0.04 eV at worst."], "search": "The learned potential PET-MAD relaxed 56 starts, and then 32 changes to the lowest. Another learned potential relaxed the lowest again. DFT relaxed 3 of the proposed structures.", "reaction": "CO2(g) → CO2*", "its_energy_eV": {"covered": {"rev-vdW-DF2": -0.28, "r²SCAN+rVV10": -0.44, "optB88-vdW": -0.35, "RPBE": 0.17, "range": "0.61 eV, 197% of their mean size (0.16 eV without RPBE)", "signs": "differ, but only by RPBE's"}, "clean": {"rev-vdW-DF2": -0.17, "r²SCAN+rVV10": -0.27, "optB88-vdW": -0.23, "RPBE": 0.11}}, "rise_from_the_clean_face_eV": {"rev-vdW-DF2": -0.11, "r²SCAN+rVV10": -0.17, "optB88-vdW": -0.12, "RPBE": 0.06, "range": "0.23 eV, 200% of their mean size (0.06 eV without RPBE)", "signs": "differ, but only by RPBE's"}, "in_rev-vdW-DF2": {"bonded": "no bond to the slab", "bonded_on_the_clean_face": "no bond to the slab", "bonds_to_the_slab_Å": "none, and the nearest contact is 2.57 Å", "own_bonds_Å": {"O1–C2": 1.16, "C2–O3": 1.18}, "bader_charge_e": -0.0, "bader_charges_e": {"O1": -1.07, "C2": 2.18, "O3": -1.11}, "work_function_eV": {"the_layer_alone": 6.18, "with_it": 5.94}, "wavenumbers_cm-1": "24 37 66 82 98 608 615 1308 2323", "to_the_nearest_spectators_Å": ["C2–O(l) 3.22", "C2–O(l) 3.26", "O3–O(l) 3.27"], "structure_Å": "O1 0.00 0.00 3.57; C2 0.00 -1.01 2.98; O3 0.01 -2.03 2.40; O(l) -2.59 -0.57 1.14; O(l) 2.65 -0.52 1.15; O(l) -0.01 -5.04 1.13"}, "run_times": ["a search for a fragment's layers with the learned potential PET-MAD (84 atoms): 712 s on 16 vCPUs (AMD EPYC).", "anneals by molecular dynamics, and relaxations with a learned potential, and not DFT (70 atoms): 103 s on one shared H100.", "relaxations with a learned potential, and not DFT, 2 runs (70 to 73 atoms): 1 s each on one shared H100.", "rev-vdW-DF2 relaxation of a slab in our DFT code, 7 runs (70 to 73 atoms): 34 to 125 s each on 16 vCPUs (AMD EPYC).", "rev-vdW-DF2 single point on a slab in our DFT code, with a search for lower electronic states, 4 runs (70 to 73 atoms): 23 to 292 s each on 16 vCPUs (AMD EPYC).", "a search for a fragment's poses with the learned potential PET-MAD (67 atoms): 192 s on 16 vCPUs (AMD EPYC).", "a search for a fragment's poses among spectators with the learned potential PET-MAD (73 atoms): 188 s on 16 vCPUs (AMD EPYC).", "r²SCAN+rVV10 single point on a slab in our DFT code, with a search for lower electronic states, 2 runs (70 to 73 atoms): 111 to 134 s each on 16 vCPUs (AMD EPYC).", "optB88-vdW single point on a slab in our DFT code, with a search for lower electronic states, 2 runs (70 to 73 atoms): 43 to 59 s each on 16 vCPUs (AMD EPYC).", "RPBE single point on a slab in our DFT code, with a search for lower electronic states, 2 runs (70 to 73 atoms): 33 to 42 s each on 16 vCPUs (AMD EPYC).", "rev-vdW-DF2 force constants of an adsorbate by finite differences in our DFT code (73 atoms): 267 s on 16 vCPUs (AMD EPYC)."]}